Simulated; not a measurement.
{"formula": "SrCoF4", "space_group": "I4_1/a", "property": "relaxed structure and formation energy", "method": {"name": "r²SCAN+U (U = 2.3 eV on Co)", "program": "dft", "known_error": "On oxides and halides with a U in our tests, it missed measured formation enthalpies by 0.03 eV per atom and volumes by 1% on average. Its competing phases and elements may have used any of our builds. Put on one zero, their energies agreed within 0.13 meV per atom in nine of ten, but about one magnetic run in fifty ended in another state."}, "notes": ["A learned potential took the relaxation's first steps, and DFT finished it. No distortion of lower symmetry was looked for, except any that an order of spins or orbitals brings, so the crystal may be unstable against one.", "The hull is built from a list of measured and predicted phases of these elements, in the same method. Most of those were relaxed by a learned potential and then loosely by DFT, which in a few left the potential's cell as it was.", "The energies of the metals with a U, and of O₂, F₂ and Cl₂, each have a shift that is fitted to measured formation enthalpies.", "In our tests on fluorides of Cr and Co, the method favoured the metal's higher valence by about 0.2 eV per metal atom, which bears on the energy above the hull.", "The formation energy is relative to fcc Sr (ferromagnetic in r²SCAN, unlike the real metal; the moments lower that metal by about 8 meV per Sr atom), Co's fitted energy and F₂'s fitted energy.", "In our tests on five chlorides and bromides, the gap in r²SCAN with a U was up to 1.5 eV too narrow. We have tested no fluoride, whose gap may be several eV too narrow.", "r²SCAN+U can choose the wrong magnetic order, or give one to a crystal that really has none."], "caution": "Some of these results are doubtful; see the notes after them.", "structure": {"origin_choice": 2, "cell": {"a": 5.464, "c": 11.523}, "sites": [["Sr", "4a", 0, 0.25, 0.125], ["Co", "4b", 0, 0.25, 0.625], ["F", "16f", 0.175, -0.0021, 0.2856]], "relaxed_in": "r²SCAN+U (U = 2.3 eV on Co)", "before_relaxation": {"source": "a calculated one from the Alexandria database", "space_group": "I4_1/a", "origin_choice": 2, "cell": {"a": 5.541, "c": 11.75}, "sites": [["Sr", "4a", 0, 0.25, 0.125], ["Co", "4b", 0, 0.25, 0.625], ["F", "16f", 0.1667, 0.0042, 0.2892]]}}, "values": {"formation_energy_eV_per_atom": -3.272, "energy_above_hull_meV_per_atom": 37, "band_gap_eV": 4.65, "gap_is_direct": true, "least_direct_gap_eV": 4.65, "density_g_per_cm3": 4.3, "volume_Å3_per_atom": 14.33, "magnetic_order": "antiferromagnetic", "kind_of_order_is_decided_in_this_method": true, "net_moment_μB_per_formula_unit": 0.0, "dimensions_of_bonding": 3, "is_polar": false, "nearest_neighbours_Å": {"Co–F": 1.95, "Sr–F": 2.47}, "neighbours": {"Sr": "8 F (4 at 2.47 and 4 at 2.50 Å) [SrF₈ triangular dodecahedron]", "Co": "4 F at 1.95 Å [CoF₄ tetrahedron, angles 106 to 116°]", "F": "1 Co at 1.95 Å and 2 Sr at 2.47 and 2.50 Å"}, "shortest_distances_of_other_pairs_Å": {"Sr–Co": 3.86, "Sr–Sr": 3.97, "Co–Co": 3.97}, "lowest_mixture_of_other_formulas": [{"formula": "CoF2", "space_group": "P4_2/mnm", "share_of_atoms": 0.5, "formation_energy_eV_per_atom": -2.363, "structure_is_from": "the Materials Project"}, {"formula": "SrF2", "space_group": "Fm-3m", "share_of_atoms": 0.5, "formation_energy_eV_per_atom": -4.254, "structure_is_from": "the Materials Project"}], "energy_above_that_mixture_meV_per_atom": 37}, "notes_on_the_results": {"notes": ["In a separate calculation of its elastic constants at 0 K, a strain lowered the structure's energy, so it came out mechanically unstable. These values are for it undistorted.", "Through its 8 F, Sr shares edges with 4 Sr, and corners with 8 Co. Through its 4 F, Co shares corners with 8 Sr.", "Another structure of this formula, one built by analogy with a form of BaCoF₄, in space group Cmc2_1, lies 9 meV per atom below the crystal. That structure has a formation energy of −3.280 eV per atom and 13.8 Å³ per atom, and is listed with 12 atoms in its primitive cell. On its own mesh of k-points, that structure's gap is 4.0 eV in r²SCAN+U (a full calculation may find another magnetic order, and a gap that differs by about 1 eV).", "Occupations of the d shells' natural orbitals, out of 1 for each spin, with U = 2.3 eV on Co: Co, majority 1.00 × 5 and minority 1.00 × 2, 0.08, 0.06 × 2.", "The electrons with a U may settle in several states, and this is the lowest that a search found in this cell.", "The band gap is direct, at a point near k = (0.28, 0.06, 0). The valence bands are as high at the zone-boundary point k = (0.5, 0.5, 0), to within 0.01 eV. The conduction bands are as low at the zone-boundary point k = (0.5, 0, 0.5), to within 0.01 eV. Here k is in the reciprocal axes of the conventional cell."]}, "run_times": {"relaxation_and_ground_state": ["The learned potential PET-OMat, first guess at the structure, which DFT may not use (12 atoms): 14 s on 4 vCPUs (AMD EPYC).", "r²SCAN+U single point, 12 runs (12 atoms, spin-polarised): from 9 s (72 k-points, light settings) to 31 s (245 k-points) on 4 vCPUs (AMD EPYC), summing to 2.9 min.", "r²SCAN+U single point, 4 runs (24 atoms, spin-polarised, light settings): from 10 s to 13 s (both of those: 36 k-points) on 16 vCPUs (AMD EPYC), summing to 47 s.", "r²SCAN+U search for the lowest filling of the orbitals, 2 runs (12 atoms, 16 k-points, spin-polarised, light settings): 11 to 27 s each on 4 vCPUs (AMD EPYC).", "r²SCAN+U relaxation (12 atoms, 75 k-points, spin-polarised, 5 steps): 11 s on 16 vCPUs (AMD EPYC).", "r²SCAN+U single point (12 atoms, 75 k-points, light settings): 10 s on 4 vCPUs (AMD EPYC).", "r²SCAN+U single point with band energies, 2 runs (12 atoms, 245 k-points, spin-polarised): 15 s (bands at 47 k-points) and 22 s (bands at 51 k-points) on 16 vCPUs (AMD EPYC).", "Together these used 41 vCPU-minutes."]}}